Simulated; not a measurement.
{"material": "amorphous SiO₂/largely crystalline HfO₂ with an oxide layer of 75% Ti and 25% V", "family": "dipole layers between amorphous silica and largely crystalline hafnia", "design": {"dopant": "V", "codopant": "Ti", "share": 75}, "added_cations_1e14_per_cm2": {"Ti": 5.44, "V": 1.81}, "method": "Learned potentials made this structure. NEP89 quenched the two films, and PET-MAD relaxed them, and then, with every mass set to 25 u, melted the middle of the stack at 5000 K, held it at 3200 K for 4.5 ps, cooled it to 1400 K in 9 ps and then to 100 K, and relaxed it. r²SCAN at 500 eV (PAW, Γ point, dipole correction) then relaxed it for up to 12 steps, towards 0.12 eV/Å. Atoms tagged 0 stayed where the potentials put them, and those tagged 2 moved as one body. The undoped stacks' and crystalline oxides' values were calculated beforehand in the DFT code, with the same PAW files. A threshold shift is the vacuum step of a blank, which is the same stack with a layer of HfO₂, less this stack's.", "check_against_measurements": "This method missed its check: for six elements, differences between mean shifts were 0.32 V off, where 0.25 was allowed and predicting no change gives 0.44. That supports a large change's direction, and not its size. The other quantities are unchecked. Measured with Ti alone, in other stacks: about +0.25 V for 1 nm of its oxide (Maeng et al., Applied Physics Letters 96, 082905, 2010). No measured shift was compared for V.", "limits": "There is no silicon channel, gate metal or fixed charge, and the layer was put at the interface by hand. The potentials have no explicit long-range electrostatics. PET-MAD's energies favour large dipoles more than r²SCAN's do, so it probably exaggerates differences between layers. The slab's free faces can set its gap. The melt's height is fixed by an assumed volume for each oxide, which the added thickness mostly repeats.", "note": "This is one small glass. Its step scatters from glass to glass by 0.6 to 1.2 V, depending on the layer, so only the mean of many is a prediction. A state's shares are as the DFT code divides it among the atoms, and another division would give other shares.", "zero_of_the_shifts": "The blank only adds HfO₂ to HfO₂, which should shift nothing, yet its vacuum step lies 0.26 ± 0.05 V from that of the stack with no layer, for an unknown cause. So the zero of these shifts is unsure by about that much, and those from the blank were mostly more negative than the measured ones. This layer's mean shift is negative from the blank and positive from the stack with no layer, so the calculation doesn't show which way it moves a threshold.", "threshold_shift_of_all_cells_V": {"mean": -0.18, "standard_error": 0.066, "cells": 126, "mean_from_the_stack_with_no_layer": 0.095}, "r2SCAN": {"vacuum_step_hafnia_less_silica_eV": -2.066, "slab_gap_eV": 3.229, "highest_filled_state_shares": {"Si": 0.02, "O": 0.97, "Hf": 0.0, "V": 0.0, "Ti": 0.0}, "lowest_empty_state_shares": {"Si": 0.01, "O": 0.26, "Hf": 0.01, "V": 0.65, "Ti": 0.06}, "threshold_shift_V": 0.282, "largest_force_left_eV_per_angstrom": 0.05, "dopants": {"Ti": {"effective_coordination_number": 4.25, "oxygen_bond_angstrom": 1.862, "share_of_its_oxygens_on_Si": 0.25, "share_of_its_oxygens_on_Hf": 0.58}, "V": {"effective_coordination_number": 3.56, "oxygen_bond_angstrom": 1.707, "share_of_its_oxygens_on_Si": 0.25, "share_of_its_oxygens_on_Hf": 0.25}}, "Si_O_Si_bridges": 44, "oxygens_on_one_Si": 8, "O_O_bonds": 0}, "structure_from_the_learned_potentials": {"cell_angstrom": [10.5, 10.5, 29.0], "elements": "Si Si Si O O Si O Si O O O O O Si O Si O Si O O O Si O O Si O O O O O Si Si Si O Si Si O Si O O O O Si O Si O O O O O Si Si O O O Si Si O O O Si O O Si O O O O O O O O O O Hf O Hf Hf Hf O O Hf O O O O O O Hf Hf O Hf Hf O O Hf Hf O O Hf Hf Hf O O O Hf O Hf O Hf Hf O O O O O Hf O O Hf O O O O O O O O O O Hf O O O O O Hf O O Hf O O O Hf V O O O O O O O O Ti Ti O O O Ti Ti O Ti O Ti O V O O O", "tags": "0111111110000101010111011111001000110011111001111100000000010000100101112111222211211221122121221212212121112212111211221111212112112221212222211111111111111111111111111", "positions_angstrom": [[6.223, 4.49, 6.411], [6.169, 4.277, 9.488], [8.511, 2.683, 10.319], [3.621, 3.044, 12.205], [7.609, 5.223, 13.929], [1.093, 5.728, 10.543], [1.013, 5.004, 9.1], [9.161, 7.289, 11.253], [10.077, 5.966, 11.076], [4.187, 0.811, 5.761], [7.568, 8.087, 5.862], [6.368, 3.982, 7.939], [7.666, 4.291, 5.663], [4.833, 7.331, 12.301], [9.73, 7.758, 7.344], [4.637, 2.276, 11.218], [4.166, 2.169, 7.955], [7.203, 0.869, 11.988], [9.373, 4.705, 7.598], [8.446, 1.89, 11.72], [0.696, 1.124, 16.63], [2.283, 9.116, 12.946], [4.89, 8.663, 6.216], [1.117, 8.136, 13.608], [8.146, 10.418, 14.788], [5.713, 5.785, 9.621], [7.829, 7.159, 10.363], [7.09, 10.364, 10.707], [3.679, 10.112, 8.054], [10.27, 10.38, 7.071], [7.495, 0.163, 9.148], [9.988, 9.17, 8.085], [6.169, 7.696, 6.671], [6.127, 0.39, 8.236], [6.334, 7.247, 9.783], [3.23, 4.614, 12.52], [9.416, 6.224, 5.314], [9.2, 7.764, 5.809], [9.958, 3.26, 10.0], [1.938, 4.879, 11.605], [3.637, 8.253, 12.865], [10.073, 8.53, 10.746], [1.133, 8.623, 10.287], [8.571, 9.499, 8.762], [10.389, 3.931, 8.61], [5.302, 7.921, 10.843], [8.182, 1.633, 9.121], [7.519, 3.949, 10.304], [1.835, 7.164, 10.353], [7.458, 0.118, 13.36], [9.216, 4.729, 5.968], [3.746, 9.859, 6.434], [6.428, 7.874, 8.295], [5.076, 3.48, 5.806], [2.205, 9.547, 5.894], [0.645, 10.102, 5.738], [0.906, 2.618, 6.068], [0.977, 9.071, 8.705], [0.717, 1.18, 5.266], [5.02, 3.396, 10.142], [3.995, 2.358, 6.335], [5.842, 6.102, 6.373], [2.51, 2.918, 5.943], [4.596, 0.791, 8.717], [4.225, 0.99, 10.285], [0.59, 2.769, 7.688], [10.373, 3.712, 5.392], [1.87, 9.543, 11.409], [10.183, 8.895, 5.043], [6.086, 7.466, 13.301], [5.856, 1.732, 12.111], [4.352, 5.759, 12.234], [9.741, 4.588, 22.135], [4.552, 5.959, 20.293], [7.997, 4.598, 18.548], [3.873, 1.465, 16.07], [0.992, 0.454, 22.428], [6.241, 8.362, 23.525], [2.737, 3.115, 23.527], [6.241, 9.836, 22.136], [0.326, 5.297, 13.912], [9.786, 2.095, 19.86], [6.241, 1.863, 21.942], [0.881, 0.672, 20.133], [4.486, 0.686, 20.223], [4.489, 1.819, 23.9], [0.991, 1.824, 23.9], [4.407, 8.43, 19.565], [4.485, 4.561, 18.588], [9.741, 3.117, 23.527], [2.742, 9.838, 22.142], [9.76, 7.338, 19.752], [6.238, 3.114, 23.527], [9.465, 8.839, 18.32], [0.991, 7.072, 23.901], [9.744, 8.366, 23.529], [2.709, 1.981, 19.759], [2.741, 1.866, 21.942], [8.059, 3.222, 20.025], [4.491, 0.452, 22.427], [4.489, 5.7, 22.42], [6.221, 2.051, 19.836], [6.244, 7.112, 21.938], [1.194, 8.433, 19.394], [7.987, 1.819, 23.898], [0.654, 10.097, 18.171], [6.359, 0.539, 18.416], [1.071, 4.673, 18.512], [7.992, 7.069, 23.894], [0.99, 5.705, 22.424], [6.284, 7.239, 19.817], [0.987, 4.266, 23.954], [1.011, 3.238, 20.054], [2.796, 5.922, 18.38], [6.63, 8.57, 18.15], [4.49, 4.26, 23.948], [6.553, 4.521, 15.488], [0.99, 6.0, 20.275], [9.747, 1.868, 21.944], [2.742, 8.364, 23.527], [8.05, 3.902, 16.582], [6.203, 3.39, 18.356], [6.498, 6.572, 15.777], [7.988, 0.689, 20.351], [7.989, 4.261, 23.95], [9.73, 5.866, 18.396], [9.743, 9.838, 22.14], [7.992, 6.008, 20.261], [4.622, 4.432, 16.47], [6.24, 4.586, 22.135], [2.738, 7.23, 19.854], [7.951, 8.55, 20.215], [4.492, 7.067, 23.894], [2.74, 7.115, 21.94], [9.752, 7.118, 21.941], [4.429, 3.17, 20.096], [7.99, 5.7, 22.423], [2.4, 10.355, 13.971], [2.738, 4.588, 22.139], [7.991, 0.45, 22.427], [4.493, 9.509, 23.952], [7.99, 9.51, 23.953], [0.993, 9.514, 23.957], [4.568, 10.032, 18.382], [0.091, 8.503, 15.0], [1.013, 9.001, 16.374], [10.155, 3.043, 15.053], [4.534, 9.008, 16.604], [2.744, 3.349, 18.238], [1.142, 4.857, 16.434], [7.315, 9.157, 15.409], [8.189, 1.176, 15.774], [6.28, 5.863, 18.354], [6.119, 8.234, 16.408], [7.677, 6.963, 14.085], [9.383, 0.767, 18.319], [2.707, 0.318, 18.322], [9.696, 9.939, 14.562], [9.523, 2.276, 16.47], [2.246, 0.907, 15.493], [5.475, 3.2, 14.441], [7.98, 9.91, 18.927], [2.085, 2.502, 14.737], [3.923, 3.195, 15.274], [8.764, 7.58, 12.769], [1.04, 4.255, 14.854], [9.904, 3.303, 18.121], [2.912, 4.626, 14.133], [9.424, 7.384, 15.325]]}, "structure_after_r2SCAN": {"cell_angstrom": [10.5, 10.5, 29.0], "elements": "Si Si Si O O Si O Si O O O O O Si O Si O Si O O O Si O O Si O O O O O Si Si Si O Si Si O Si O O O O Si O Si O O O O O Si Si O O O Si Si O O O Si O O Si O O O O O O O O O O Hf O Hf Hf Hf O O Hf O O O O O O Hf Hf O Hf Hf O O Hf Hf O O Hf Hf Hf O O O Hf O Hf O Hf Hf O O O O O Hf O O Hf O O O O O O O O O O Hf O O O O O Hf O O Hf O O O Hf V O O O O O O O O Ti Ti O O O Ti Ti O Ti O Ti O V O O O", "tags": "0111111110000101010111011111001000110011111001111100000000010000100101112111222211211221122121221212212121112212111211221111212112112221212222211111111111111111111111111", "positions_angstrom": [[6.223, 4.49, 6.411], [6.19, 4.256, 9.492], [8.52, 2.672, 10.33], [3.576, 2.969, 12.162], [7.541, 5.009, 13.915], [1.078, 5.69, 10.528], [1.04, 4.976, 9.084], [9.133, 7.228, 11.226], [10.047, 5.913, 11.015], [4.187, 0.811, 5.761], [7.568, 8.087, 5.862], [6.368, 3.982, 7.939], [7.666, 4.291, 5.663], [4.795, 7.218, 12.299], [9.73, 7.758, 7.344], [4.649, 2.219, 11.22], [4.166, 2.169, 7.955], [7.197, 0.819, 11.979], [9.373, 4.705, 7.598], [8.42, 1.867, 11.727], [0.588, 0.83, 16.654], [2.225, 8.942, 12.96], [4.89, 8.663, 6.216], [1.07, 7.909, 13.564], [8.091, 10.178, 14.738], [5.692, 5.752, 9.63], [7.802, 7.139, 10.342], [7.078, 10.341, 10.686], [3.679, 10.112, 8.054], [10.27, 10.38, 7.071], [7.494, 0.162, 9.136], [9.988, 9.17, 8.085], [6.169, 7.696, 6.671], [6.127, 0.39, 8.236], [6.306, 7.219, 9.772], [3.16, 4.515, 12.526], [9.416, 6.224, 5.314], [9.2, 7.764, 5.809], [9.971, 3.238, 9.999], [1.874, 4.836, 11.625], [3.61, 8.137, 12.886], [10.051, 8.478, 10.751], [1.11, 8.588, 10.283], [8.571, 9.499, 8.762], [10.389, 3.931, 8.61], [5.27, 7.85, 10.863], [8.177, 1.632, 9.131], [7.551, 3.958, 10.302], [1.812, 7.129, 10.347], [7.465, -0.013, 13.309], [9.216, 4.729, 5.968], [3.746, 9.859, 6.434], [6.428, 7.874, 8.295], [5.076, 3.48, 5.806], [2.205, 9.547, 5.894], [0.645, 10.102, 5.738], [0.906, 2.618, 6.068], [0.977, 9.071, 8.705], [0.717, 1.18, 5.266], [5.087, 3.329, 10.162], [3.995, 2.358, 6.335], [5.842, 6.102, 6.373], [2.51, 2.918, 5.943], [4.596, 0.791, 8.717], [4.22, 0.951, 10.284], [0.59, 2.769, 7.688], [10.373, 3.712, 5.392], [1.835, 9.466, 11.452], [10.183, 8.895, 5.043], [6.042, 7.308, 13.315], [5.835, 1.654, 12.146], [4.296, 5.65, 12.265], [9.596, 4.15, 22.126], [4.417, 5.531, 20.281], [7.858, 4.187, 18.57], [3.78, 1.274, 16.063], [0.847, 0.015, 22.419], [6.096, 7.924, 23.516], [2.592, 2.677, 23.519], [6.096, 9.397, 22.127], [0.192, 5.048, 13.924], [9.643, 1.669, 19.854], [6.096, 1.425, 21.934], [0.748, 0.248, 20.126], [4.34, 0.254, 20.227], [4.344, 1.38, 23.892], [0.846, 1.385, 23.892], [4.27, 7.995, 19.526], [4.35, 4.153, 18.589], [9.596, 2.679, 23.519], [2.597, 9.4, 22.133], [9.63, 6.922, 19.749], [6.093, 2.676, 23.518], [9.351, 8.427, 18.344], [0.846, 6.633, 23.892], [9.599, 7.928, 23.52], [2.568, 1.576, 19.751], [2.596, 1.428, 21.933], [7.923, 2.789, 20.038], [4.346, 0.013, 22.418], [4.344, 5.262, 22.412], [6.084, 1.634, 19.834], [6.099, 6.674, 21.93], [1.074, 8.026, 19.38], [7.842, 1.381, 23.89], [0.529, 9.699, 18.157], [6.216, 0.131, 18.422], [0.937, 4.272, 18.518], [7.847, 6.63, 23.885], [0.845, 5.267, 22.416], [6.14, 6.823, 19.787], [0.842, 3.827, 23.945], [0.866, 2.818, 20.05], [2.654, 5.517, 18.38], [6.504, 8.176, 18.109], [4.344, 3.822, 23.94], [6.473, 4.305, 15.466], [0.854, 5.584, 20.271], [9.602, 1.43, 21.935], [2.597, 7.926, 23.518], [7.907, 3.598, 16.574], [6.071, 2.984, 18.378], [6.404, 6.334, 15.764], [7.856, 0.256, 20.344], [7.844, 3.823, 23.941], [9.592, 5.467, 18.407], [9.598, 9.4, 22.132], [7.846, 5.58, 20.257], [4.537, 4.159, 16.475], [6.095, 4.147, 22.126], [2.597, 6.812, 19.85], [7.8, 8.12, 20.203], [4.347, 6.628, 23.885], [2.595, 6.677, 21.932], [9.607, 6.679, 21.933], [4.285, 2.74, 20.091], [7.845, 5.262, 22.414], [2.303, 10.127, 14.051], [2.593, 4.15, 22.13], [7.846, 0.012, 22.419], [4.348, 9.07, 23.943], [7.845, 9.072, 23.944], [0.848, 9.076, 23.949], [4.434, 9.628, 18.392], [0.016, 8.221, 14.958], [0.898, 8.65, 16.372], [10.052, 2.759, 15.03], [4.42, 8.728, 16.569], [2.605, 2.956, 18.239], [1.013, 4.532, 16.443], [7.249, 8.917, 15.337], [8.091, 0.895, 15.777], [6.155, 5.461, 18.336], [6.025, 8.004, 16.331], [7.635, 6.752, 14.05], [9.25, 0.345, 18.308], [2.584, -0.058, 18.289], [9.645, 9.686, 14.562], [9.434, 1.975, 16.448], [2.145, 0.71, 15.526], [5.38, 3.012, 14.406], [7.855, 9.488, 18.919], [1.984, 2.282, 14.714], [3.834, 2.98, 15.242], [8.725, 7.423, 12.762], [0.924, 3.993, 14.84], [9.749, 2.918, 18.137], [2.797, 4.438, 14.131], [9.337, 7.12, 15.309]]}, "run_times": ["melt and quench of 2 cells with the learned potential PET-MAD, 64 runs (169 atoms): 1,965 to 6,290 s each on 4 vCPUs (AMD EPYC, Intel Xeon).", "r²SCAN relaxation, 128 runs (169 atoms): 113 to 1,026 s each on 16 vCPUs (AMD EPYC, Intel Xeon).", "HSE06 single point, 4 runs (169 atoms): 698 to 1,092 s each on 16 vCPUs (AMD EPYC, Intel Xeon)."]}